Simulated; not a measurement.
{"formula": "TlSe", "space_group": "I4/mcm", "property": "sound speeds, the Debye temperature, and rough estimates of the thermal conductivity", "method": {"name": "Christoffel's equation for sound, starting from the crystal as relaxed in PBE+D3", "program": "dft", "run_in": "PBE+D3", "by_quantity": ["Debye temperature, longitudinal speed of sound, transverse speed of sound: PBE+D3, from the elastic constants"], "in_general": "The elastic constants, from strained cells in the ground state's own method, give the speeds and the Debye temperature. Cahill's model gives the conductivity of a glass, and Slack's formula a rough one for the crystal, with no scattering calculated and the anharmonicity guessed from Poisson's ratio. In our test on 51 measured crystals, with r²SCAN's elastic constants, Slack's was typically off by a factor of 2.6, either way. The ground state's own program gives the stresses. Our own scripts fit the elastic constants to them, and apply the published formulas."}, "values": {"longitudinal_sound_speed_of_a_polycrystal_in_km/s": 2.33, "shear_sound_speed_of_a_polycrystal_in_km/s": 1.29, "Debye_mean_of_the_sound_speeds_in_km/s": 1.42, "highest_sound_speed_in_any_direction_in_km/s": 2.81, "lowest_sound_speed_in_any_direction_in_km/s": 1.2, "acoustic_impedance_of_a_polycrystal_in_MRayl": 19.4, "Debye_temperature_from_the_elastic_constants_in_K": 139, "least_lattice_thermal_conductivity_at_300_K_by_Cahill's_model_in_W/(m_K)": 0.29, "lattice_thermal_conductivity_at_300_K_by_Slack's_formula_in_W/(m_K)": null}, "structure": {"cell": {"a": 8.007, "c": 7.037}, "sites": [["Tl", "4a", 0, 0, 0.25], ["Tl", "4b", 0, 0.5, 0.25], ["Se", "8h", 0.1829, 0.6829, 0]], "relaxed_in": "PBE+D3", "starting_structure": "a measured one from the Crystallography Open Database"}, "notes_on_the_results": {"notes": ["Sound, from the elastic constants by the DFT code's PBE+D3: in a polycrystal 2.33 km/s lengthwise and 1.29 in shear, from a bulk modulus of 26.8 GPa, a shear modulus of 13.8 GPa and a density of 8.34 g/cm³. Its acoustic impedance is 19.4 MRayl.", "The three waves' speeds in km/s are 2.24, 1.24 and 1.20 along a; 2.81, 1.20 and 1.20 along c. Over all directions they range from 1.20 to 2.81.", "Debye temperature: 139 K, from a mean speed of 1.42 km/s, which is over the single crystal's directions and weights the slowest waves most.", "Cahill's model gives 0.29 W/(m K) at 300 K for the conductivity that its lattice would have as a glass, which is roughly the least that it could have.", "In PBE+D3 it is a metal, whose electrons carry and scatter heat, so Slack's estimate is left out."]}, "run_times": {"this_calculation": ["PBE+D3 relaxation in a fixed cell for the elastic constants, 4 runs (8 atoms, 10×10×10 k-mesh): from 29 s (4 steps) to 1.8 min (5 steps) on 16 vCPUs (Intel Xeon), summing to 4.5 min."]}}